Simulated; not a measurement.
{"formula": "KTl2MoCl6", "space_group": "R-3m", "property": "electric field gradients and quadrupole couplings", "method": {"name": "r²SCAN+U+rVV10 (U = 2.7 eV on Mo)", "program": "dft", "known_error": "In our tests on 74 crystals, none a known magnet or with a U, 83 quadrupole couplings lay typically 10% from the measured ones, but small ones can be far off, and in four salts with nearly degenerate d orbitals Fe's Mössbauer splittings were mostly 1.6 to 3 times too large."}, "notes": ["The gradients are for atoms at rest. Vzz is the tensor's principal value of largest size. A coupling is the size of eQVzz/h, for the isotope's tabulated quadrupole moment Q (Stone, IAEA, INDC(NDS)-0833, 2021). A site's number counts its element's sites in the structure's order.", "Spin–orbit coupling is left out, which can move the gradients at and beside Tl. In our tests it moved some heavy elements' by next to nothing, and Bi's in Bi₂Se₃ by over half.", "We haven't compared a gradient at Tl1 and Tl2 with measurement, so the known error doesn't cover it.", "The gradients are those of the magnetic state, whose order, uneven filling of the orbitals or slight distortion can give a site a gradient or an asymmetry that the structure's symmetry forbids. Where it makes a site's atoms differ, the largest is given. An NQR line leaves out the hyperfine field of that order, which would split it.", "The remaining notes are on the crystal's structure and ground state.", "r²SCAN+U+rVV10 can choose the wrong magnetic order, or give one to a crystal that really has none."], "caution": "The crystal's structure or ground state is in some doubt; see the notes after the results.", "structure": {"cell": {"a": 7.077, "c": 44.393}, "sites": [["K", "6c", 0, 0, 0.0846], ["Tl", "6c", 0, 0, 0.1875], ["Tl", "6c", 0, 0, 0.354], ["Mo", "3a", 0, 0, 0], ["Mo", "3b", 0, 0, 0.5], ["Cl", "18h", 0.1641, 0.8359, 0.5319], ["Cl", "18h", 0.1648, 0.8352, 0.9679]], "relaxed_in": "r²SCAN+U+rVV10 (U = 2.7 eV on Mo)", "starting_structure": "a calculated one from the Alexandria database"}, "values": {"sites": {"K": {"Vzz_1e21_V_per_m2": -1.78, "asymmetry": 0.0, "isotope": "39K", "quadrupole_coupling_size_MHz": 2.59, "highest_NQR_line_MHz": 1.3}, "Tl1": {"Vzz_1e21_V_per_m2": -4.81, "asymmetry": 0.0}, "Tl2": {"Vzz_1e21_V_per_m2": -4.24, "asymmetry": 0.0}, "Mo1": {"Vzz_1e21_V_per_m2": 0.35, "asymmetry": 0.05, "isotope": "95Mo", "quadrupole_coupling_size_MHz": 0.184, "highest_NQR_line_MHz": 0.055}, "Mo2": {"Vzz_1e21_V_per_m2": 0.174, "asymmetry": 0.14, "isotope": "95Mo", "quadrupole_coupling_size_MHz": 0.092, "highest_NQR_line_MHz": 0.028}, "Cl1": {"Vzz_1e21_V_per_m2": 8.94, "asymmetry": 0.12, "Vzz_axis": "towards a neighbouring Mo", "isotope": "35Cl", "quadrupole_coupling_size_MHz": 17.7, "highest_NQR_line_MHz": 8.85}, "Cl2": {"Vzz_1e21_V_per_m2": 8.26, "asymmetry": 0.29, "Vzz_axis": "towards a neighbouring Mo", "isotope": "35Cl", "quadrupole_coupling_size_MHz": 16.3, "highest_NQR_line_MHz": 8.27}}}, "ground_state": {"method": "r²SCAN+U+rVV10", "program": "dft", "energy_above_hull_meV_per_atom": 24, "magnetic_order": "antiferromagnetic"}, "notes_on_the_results": {"notes": ["By Löwdin's projections, Cl1's p orbital along the axis of Vzz holds 1.74 electrons, and the two across it 1.88 each on average; Cl2's p orbital along the axis of Vzz holds 1.74 electrons, and the two across it 1.88 each on average. These counts move charge from anions to cations, so they compare only between sites with like neighbours, and to about 0.03 electron. In our tests an imbalance of under 0.2 electron followed the gradient poorly.", "The remaining notes are on the crystal's structure and ground state.", "The gap in r²SCAN+U+rVV10 may be too narrow, but a U on Mo or W can also open a gap in a crystal that is really a metal."]}, "run_times": {"this_property": ["r²SCAN+U+rVV10 single point with electric field gradients (40 atoms, 50 k-points, spin-polarised): 2.2 min on 16 vCPUs (Intel Xeon).", "r²SCAN+U+rVV10 single point (40 atoms, 50 k-points, spin-polarised): 4.6 min on 16 vCPUs (Intel Xeon).", "Together these used 1.8 vCPU-hours."]}}